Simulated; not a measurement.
{"formula": "YbMnO3", "space_group": "P6_3cm", "property": "Bader charges", "method": {"name": "r²SCAN+U (U = 1.7 eV on Mn), with Bader's analysis of the density", "program": "our DFT code", "known_error": "In our tests on over 100 crystals, our DFT code's and VASP's mean charges of an element differed by 0.01 e in the median, and by about 0.3 e at most, in perchlorates, where our DFT code's match a calculation with all the electrons."}, "notes": ["A Bader charge is not an oxidation state: in a salt it's usually smaller, and in an alloy it also counts how the atoms share the space.", "Our own script averages the atoms' charges, and gives any maximum of the density on a bond between two like atoms of a non-metal or metalloid to those atoms.", "The values leave out spin–orbit coupling.", "The remaining notes are on the crystal's structure and ground state.", "r²SCAN binds trivalent Yb too weakly, by about 0.6 eV for each Yb atom beyond its usual error, and divalent YbCl₂ by 0.4, in our tests against measurement. It also puts Yb's filled 4f levels too high, which narrows the gap of a compound of divalent Yb or closes it.", "Beside the open 4f shell of trivalent Ce, Eu or Yb, the gap in r²SCAN+U usually opens at the 4f levels, and was 4 to 8 times too narrow in our tests on five oxides.", "With spin–orbit coupling a gap in r²SCAN+U is usually too narrow, so it needn't be nearer the real one than the gap without.", "r²SCAN+U can choose the wrong magnetic order, or give one to a crystal that really has none."], "caution": "The crystal's structure or ground state is in some doubt; see the notes after the results.", "structure": {"cell": {"a": 6.062, "c": 11.353}, "sites": [["Yb", "2a", 0, 0, 0], ["Yb", "4b", "1/3", "2/3", 0.0423], ["Mn", "6c", 0.3336, 0, 0.2744], ["O", "2a", 0, 0, 0.2989], ["O", "4b", "1/3", "2/3", 0.2543], ["O", "6c", 0.3066, 0, 0.1097], ["O", "6c", 0.3596, 0, 0.439]], "relaxed_in": "r²SCAN+U (U = 1.7 eV on Mn)", "starting_structure": "a measured one from the Crystallography Open Database"}, "values": {"mean_charges_e": {"Yb": 2.17, "Mn": 1.79, "O": -1.32}, "mean_basin_volumes_Å3": {"Yb": 11.8, "Mn": 9.2, "O": 13.1}}, "ground_state": {"method": "r²SCAN+U", "program": "our DFT code", "energy_above_hull_meV_per_atom": 0, "magnetic_order": "ferrimagnetic", "kind_of_order_is_decided_in_this_method": false}, "notes_on_the_results": {"notes": ["The remaining notes are on the crystal's structure and ground state.", "The magnetic order is undecided, since the lowest states are too close to rank with confidence.", "The ground state's band edges weren't searched for again with spin–orbit coupling, so its gap with that may be too wide."]}, "run_times": {"this_property": ["Our DFT code, r²SCAN+U single point with Bader charges (30 atoms, 108 k-points, spin-polarised): 3.9 min on 16 vCPUs (Intel Xeon)."]}}